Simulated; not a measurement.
{"formula": "NbRhSb", "space_group": "F-43m", "property": "surface energy and work function", "of": {"face": "(1 0 0)", "termination": "half a plane of Rh, with NbSb at 1.55 Å beneath it as cut"}, "method": {"name": "r²SCAN on a slab", "program": "dft", "known_error": "In our r²SCAN tests on four faces of Fe and Ni, work functions were 0.25 to 1.0 eV too low, and Fe's mean surface energy matched measurement; other magnets' are untested."}, "notes": ["The slab was started in the crystal's magnetic order, and no other was tried at the face.", "The surface stress is rough: in our test on one face of a metal, it went from 0.8 to 1.9 N/m with the mesh and the thickness.", "The moments are sizes, for each element's outermost atoms, however deep those lie. Each is within a sphere whose radius is about 0.4 of its atom's shortest bond, so a change in that bond at the face changes the value by that alone.", "The cut leaves half of one plane on each side, and a face that ends in a whole plane can have very different values.", "The cut breaks 10.4 Nb–Rh (2.68 Å), 10.4 Nb–Sb (3.10 Å) and 10.4 Rh–Sb (2.68 Å) bonds per nm², for the two new faces together.", "The slab is bare and stoichiometric. A learned potential (PET-OMat) chose its cut and starting positions, from which r²SCAN relaxed it. A reconstruction may have been missed, and no other thickness was tried.", "The values leave out spin–orbit coupling.", "The remaining notes are on the crystal's structure and ground state.", "r²SCAN can give a metal moments that are too large, or that the real one lacks, and can choose the wrong order."], "caution": "The crystal's structure or ground state is in some doubt; see the notes after the results.", "structure": {"cell": {"a": 6.191}, "sites": [["Nb", "4a", 0, 0, 0], ["Rh", "4c", 0.25, 0.25, 0.25], ["Sb", "4b", 0.5, 0.5, 0.5]], "relaxed_in": "r²SCAN", "starting_structure": "a calculated one from the Materials Project", "slab": {"atoms": 24, "thickness_A": 12.4, "surface_cell": {"a": 6.19, "b": 6.19, "gamma": 90.0}}}, "values": {"surface_energy_J_per_m2": 1.3, "work_function_eV": 4.2, "tensile_surface_stress_averaged_over_directions_N_per_m": 1.3, "outer_atoms_move_out_from_slab_middle_A": {"Rh": -0.5}, "moment_within_spheres_of_topmost_atoms_μB": {"Nb": 0.75}, "their_moment_within_spheres_in_the_crystal_μB": {"Nb": 0.69}}, "ground_state": {"method": "r²SCAN", "program": "dft", "energy_above_hull_meV_per_atom": 160, "magnetic_order": "ferromagnetic"}, "notes_on_the_results": {"notes": ["Another cut of this face gives 1.33 J/m², as the mean of its two sides.", "The remaining notes are on the crystal's structure and ground state.", "Learned potentials relaxed some other structures of this formula and put them higher, and DFT didn't calculate them, so one may still be lower."]}, "run_times": {"this_property": ["The learned potential PET-OMat, first guess at the structure, which DFT may not use (3 atoms): 12 s on 4 vCPUs (AMD EPYC).", "The learned potential PET-OMat, screening and relaxations of candidate slabs, 3 runs (at most 96 atoms): from 16 s (1 face) to 72 s (7 faces) on 16 vCPUs, summing to 1.9 min.", "r²SCAN relaxation in a fixed cell, 5 runs (spin-polarised, cell with vacuum): from 19 s (12 atoms, 81 k-points, 5 steps) to 83 s (15 atoms, 54 k-points, 7 steps) on 16 vCPUs (AMD EPYC), summing to 5.2 min.", "r²SCAN single point, 5 runs (spin-polarised): from 27 s (12 atoms, 169 k-points, cell with vacuum) to 65 s (24 atoms, 81 k-points, cell with vacuum) on 16 vCPUs (AMD EPYC), summing to 3.8 min.", "r²SCAN single point, 2 runs (3 atoms, spin-polarised): 78 s (3,211 k-points) and 2.6 min (3,510 k-points) on 4 vCPUs (AMD EPYC).", "Together these used 3.2 vCPU-hours.", "These runs were for 4 cuts of its faces together."]}}